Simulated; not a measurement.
{"film": "amorphous In–Ga–Zn oxide (In:Ga:Zn = 4:1:1)", "defect": "one H in an oxygen vacancy", "method": "Plane-wave PAW DFT in VASP 6.6.1, with the potentials In_d, Ga_d_GW, Zn, O and H, at 450 eV, in a periodic amorphous cell of about 72 metal atoms, made self-consistent at the one k-point (¼, ¼, ¼). Each run begins with a rough one in PBEsol, which in a charged cell gives a BRMIX warning, as it starts from neutral atoms. Every run is a single point at a structure that r²SCAN relaxed in our DFT code, in a cell that a learned potential had quenched. A defect's structure is a minimum from a search about one site. It needn't be the lowest there, nor its charge the stable one. The cell has one defect for about 100 O, and a uniform background cancels any charge. Its O are matched to the perfect film's by the least movement, which also names any vacant site, and a distance from the defect is from the nearest of that site and its H. r²SCAN and LAK are meta-GGAs, and HSE06 is a screened hybrid. A shift is a core electron's binding energy, as XPS sees it, less its element's mean in the perfect cell. An initial-state shift has no hole, and is that of the depth of r²SCAN's 1s level, for the metals too. A shift with the hole comes from the cost in total energy of taking an electron from one atom's O 1s, In 3d, Ga 2p or Zn 2p shell and out of the cell, while the valence electrons relax, without spin, and the atoms and the other core electrons are held. That cost less the 1s level's depth is set against its mean over eight O, or two atoms of that metal, drawn at random from the perfect cell, and the difference is added to the initial-state shift. A defect's cell is aligned with the perfect one on the levels of the half of the atoms that lie furthest from the defect. The atoms described are any hydroxyl's O, the nearest metal to any H on metal and, where electrons are trapped, the nearby metal or pair of metals whose spheres gain most s electrons in r²SCAN. Beside an H, those must also match the metals that hold the electrons in our DFT code. If that leaves no O or no metal, the most changed one is added, which is that within 4 Å whose 1s level the defect moves most, up or down. In, Ga and Zn count as bonded to O within 2.65, 2.35 and 2.5 Å, and to H within 2.45, 2.2 and 2.25, and H to O within 1.3.", "film's_making": "The film is modelled by 7 cubic, periodic and stoichiometric cells of 174 atoms, with no surface and no hydrogen of their own. A learned potential cooled each from a melt, at 10 K/ps from 1,900 to 700 K, at no pressure. 1 more of this film's cells was dropped for beginning to crystallise. r²SCAN relaxed the cells to zero pressure, though a cube keeps a shear stress of about 1 GPa, and aged them: it put a vacancy (neutral, and +2) or a proton at each O, or a hydride beside each metal atom, relaxed, undid that and relaxed again, and kept any form that was over 0.04 eV lower with no O–O or metal–metal bond. A wider search can still find lower ones. A sputtered or ALD film isn't made so, and its structure may differ.", "known_errors": "An initial-state shift can have the wrong sign beside a defect: in our first 450 or so defects, r²SCAN's hole added 0.4 to 1.0 eV at a hydroxyl, and took 0.3 to 1.0 eV from a metal with trapped electrons, 0.2 ± 0.1 from a hydride's metal and 0.1 ± 0.2 from an O beside a vacancy. Beside a charged defect that was alone, with no free carriers, the shifts would be roughly 0.2 eV higher for each positive charge and lower for each negative one, which can be 100% of them, and that isn't added. The few drawn atoms leave the zero of the shifts with a hole unsure by about 0.04 eV, or 8% of a shift of 0.5 eV. In five defects' cells, a cutoff of 600 eV or four k-points moved r²SCAN's shifts by at most 0.01 eV, or 2% of their mean size. Between gases, such shifts were within about 5% of those of PySCF with all electrons, though each metal had only two or three gases. No larger cell was tried, and no second code has repeated a film.", "lab_check": "Against hydroxyls' measured O 1s shifts in eight crystalline hydroxides and oxyhydroxides, r²SCAN's were 14% (0.16 eV) off on average, mostly too small, which passes our bar of 25%. LAK's and HSE06's were 12% off. In amorphous InGaZnO₄, ZnGa₂O₄ and ZnAl₂O₄, seven separations of O 1s from a metal's line, less the same in that metal's own oxide, were 92% (0.23 eV) off in r²SCAN, which misses that bar, though the sources themselves scatter by 0.1 to 0.3 eV. The shifts of metal–metal bonds in GaSe and InSe had the right sign and were 33% too small, but are too few for a test. No shift at a vacancy or a hydride was checked.", "series": "XPS shifts: single H atoms in oxygen vacancies in amorphous In–Ga–Zn oxide (In:Ga:Zn = 4:1:1)", "cell": {"name": "cell 1, site 98", "atoms_with_no_defect": "In48 Ga12 Zn12 O102", "side_Å": 13.16, "film's_density_g/cm³": 6.37}, "charge": "+1", "hydrogen_is": "H on metal", "metals_about_the_vacant_site_in_the_perfect_film": "In4", "atoms_within_4_Å_of_the_defect_or_described_below,_by_their_numbers_in_this_cell,_xyz_in_Å": "the vacant site: -0.76 -1.11 0.31; H 173: 0.00 0.00 0.00; In 0: 1.16 -1.38 -0.06; In 29: -1.46 0.16 -1.40; In 7: -1.80 -2.87 0.85; O 116: 0.11 -3.12 0.03; O 111: -3.04 -1.19 0.64; O 149: -2.18 1.52 0.03; O 105: 1.17 -1.19 2.15; O 153: -0.17 -1.37 -2.30; In 23: -0.71 -0.13 2.88; O 167: -0.03 1.67 2.21; O 123: -1.34 -2.16 2.87; O 172: -0.10 1.40 -2.48; O 135: -2.39 -3.19 -1.30; O 93: 3.03 -1.50 -0.86; O 94: 0.76 3.41 0.18; In 37: -1.20 3.10 1.11; In 46: 1.98 2.41 1.60; O 154: -3.23 -0.53 -2.27; In 1: 1.27 2.92 -1.90; In 39: -4.19 -1.85 -0.95; O 115: 2.97 1.79 -1.53; O 78: 3.36 0.89 1.57; In 21: -3.87 0.83 1.37; O 129: -2.86 0.31 3.25; In 20: 0.69 -2.94 3.44; In 35: -1.27 -2.98 -3.10; O 168: -1.63 -4.90 1.22", "atoms": [{"line": "O 1s of atom 129", "is": "the most changed O within 4 Å", "neighbours_(and_how_many_O_each_metal_has)": "In at 2.17 Å (6 O), In at 2.20 Å (6 O), In at 2.22 Å (5 O), In at 2.35 Å (6 O)", "from_the_defect_Å": 3.88, "in_the_perfect_film": "In at 2.13 Å (6 O), In at 2.14 Å (6 O), In at 2.21 Å (6 O)", "moved_from_there_Å": 0.16, "initial-state_shift_in_r²SCAN_eV": 0.28, "of_which_the_change_from_the_perfect_film_eV": 0.71, "shift_with_the_hole_eV": {"r²SCAN": 0.0, "LAK": 0.03, "HSE06": 0.01}}, {"line": "In 3d of atom 0", "is": "the nearest metal to an H on metal", "neighbours": "O at 2.03, 2.04, 2.22 and 2.60 Å; H at 1.80 Å; nearest metal In at 3.32 Å", "from_the_defect_Å": 1.8, "in_the_perfect_film": "O at 2.06, 2.09, 2.11, 2.20 and 2.24 Å; nearest metal In at 3.27 Å", "moved_from_there_Å": 0.54, "initial-state_shift_in_r²SCAN_eV": 0.5, "of_which_the_change_from_the_perfect_film_eV": 0.44, "shift_with_the_hole_eV": {"r²SCAN": 0.27, "LAK": 0.26, "HSE06": 0.3}}], "other_atoms_within_4_Å": {"columns": "the atom (and its neighbours), its distance from the defect in Å, its initial-state shift in r²SCAN, and the change in that from the perfect film, in eV", "rows": ["In 29 (4 O and 1 H, was 5 O) 2.03 0.43 0.47", "In 7 (5 O) 2.12 0.31 -0.03", "O 116 (In3) 2.20 -0.19 -0.27", "O 111 (In3) 2.31 0.15 0.36", "O 149 (In4) 2.66 -0.19 0.27", "O 105 (In4, was In3) 2.67 0.19 0.64", "O 153 (In3Ga) 2.68 0.11 -0.05", "In 23 (5 O) 2.75 0.50 0.64", "O 167 (In4) 2.77 0.01 0.23", "O 123 (In4) 2.83 0.69 -0.02", "O 172 (In2Ga) 2.85 0.18 0.41", "O 135 (In3Ga, was In2Ga) 3.10 0.21 0.05", "O 93 (In2Zn2) 3.49 0.34 0.18", "O 94 (In3Zn) 3.50 -0.09 0.19", "In 37 (6 O, was 5 O) 3.50 0.11 0.39", "In 46 (5 O) 3.50 -0.21 0.16", "O 154 (In3) 3.61 -0.16 0.04", "In 1 (6 O) 3.71 -0.36 0.27", "In 39 (5 O, was 4 O) 3.73 -0.11 -0.07", "O 115 (InGaZn) 3.79 -0.28 0.06", "O 78 (In3) 3.81 -0.09 0.27", "In 21 (6 O) 3.82 -0.13 0.44", "In 20 (5 O, was 4 O) 3.90 0.51 -0.18", "In 35 (5 O) 3.93 0.52 -0.01", "O 168 (In2Ga) 4.00 -0.09 -0.50"]}, "initial-state_shifts_in_r²SCAN_of_the_cell's_101_O": {"mean_change_from_the_perfect_film_of_the_16_within_4_Å_eV": 0.16, "greatest_eV": {"here": 0.9, "at_the_same_sites_in_the_perfect_film": 0.9}, "number_over_+0.8_eV": {"here": 1, "at_the_same_sites_in_the_perfect_film": 1}}, "rough_addition_to_the_shifts_beside_the_defect_if_it_were_alone,_with_no_background_or_free_carriers,_as_a_point_charge_in_the_film's_calculated_static_permittivity_eV": 0.18, "mean_seconds_for_one_hole_on_16_vCPUs,_with_the_last_two_starting_from_r²SCAN's_orbitals": {"the start in PBEsol": 272, "r²SCAN": 430, "LAK": 536, "HSE06": 2500}, "run_times": ["r²SCAN ground state, with core levels and field gradients, in VASP, 2 runs (174 atoms): 475 to 538 s each on 16 vCPUs (Intel Xeon).", "single points with a core hole in r²SCAN, then LAK, then HSE06, in VASP, 2 runs (174 atoms): 3,616 to 3,863 s each on 16 vCPUs (AMD EPYC, Intel Xeon).", "LAK ground state, with core levels and field gradients, in VASP (174 atoms): 984 s on 16 vCPUs (AMD EPYC).", "HSE06 ground state, with core levels and field gradients, in VASP (174 atoms): 3,984 s on 16 vCPUs (AMD EPYC)."]}